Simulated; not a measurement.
{"formula": "Cu2Au3Al2", "space_group": "C2/m", "property": "electric field gradients and quadrupole couplings", "method": {"name": "r²SCAN", "program": "dft", "known_error": "These runs use's own PAW data, which differ from the ground state's."}, "notes": ["The gradients are for atoms at rest. Vzz is the tensor's principal value of largest size. A coupling is the size of eQVzz/h, for the isotope's tabulated quadrupole moment Q (Stone, IAEA, INDC(NDS)-0833, 2021). A site's number counts its element's sites in the structure's order.", "Spin–orbit coupling is left out, which can move the gradients at and beside Au. In our tests it moved some heavy elements' by next to nothing, and Bi's in Bi₂Se₃ by over half."], "caution": "Some of these results are doubtful; see the notes after them.", "values": {"sites": {"Cu": {"Vzz_1e21_V_per_m2": -2.66, "asymmetry": 0.22, "isotope": "63Cu", "quadrupole_coupling_size_MHz": 14.1, "highest_NQR_line_MHz": 7.13}, "Au1": {"Vzz_1e21_V_per_m2": -9.94, "asymmetry": 0.71, "Vzz_axis": "towards a neighbouring Cu", "isotope": "197Au", "quadrupole_coupling_size_MHz": 131, "highest_NQR_line_MHz": 71.0}, "Au2": {"Vzz_1e21_V_per_m2": 7.74, "asymmetry": 0.45, "Vzz_axis": "at 61° to its shortest bond (to Al)", "isotope": "197Au", "quadrupole_coupling_size_MHz": 102, "highest_NQR_line_MHz": 52.9}, "Al": {"Vzz_1e21_V_per_m2": -0.64, "asymmetry": 0.24, "isotope": "27Al", "quadrupole_coupling_size_MHz": 2.25, "highest_NQR_line_MHz": 0.669}}}, "structure": {"cell": {"a": 11.289, "b": 2.961, "c": 6.608, "beta": 105.72}, "sites": [["Cu", "4i", 0.119, 0, 0.4241], ["Au", "2a", 0, 0, 0], ["Au", "4i", 0.2694, 0, 0.8106], ["Al", "4i", 0.4279, 0, 0.2858]], "relaxed_in": "r²SCAN", "starting_structure": "a calculated one from the Alexandria database"}, "ground_state": {"method": "r²SCAN", "program": "dft", "energy_above_hull_meV_per_atom": 81, "magnetic_order": "none"}, "notes_on_the_results": {"notes": ["By Löwdin's projections in the DFT code, Au1's d orbitals hold 9.66 electrons, and dxy + dx²−y² − (dxz + dyz)/2 − dz² is +0.02, with z along the axis of Vzz; Au2's d orbitals hold 9.70 electrons, and dxy + dx²−y² − (dxz + dyz)/2 − dz² is −0.03, with z along the axis of Vzz. These counts move charge from anions to cations, so they compare only between sites with like neighbours, and to about 0.03 electron. A positive imbalance makes Vzz more positive, but uneven p orbitals, which aren't counted, often outweigh it.", "The gradient at Au1 and Au2 is less sure than the known error says. Those of linear gold(I) were 11 to 38% too small, and those of square-planar gold(III) up to 1.9 mm/s off, most of all where the measured one is near zero.", "At Cu and Al, a coarser mesh of k-points may change the gradient by up to a quarter, or by 0.04 × 10²¹ V/m² where it is small.", "The remaining notes are on the crystal's structure and ground state.", "Started from a learned potential's guess instead, DFT relaxes the crystal into another form, with space group C2/m and 14.90 Å³ per atom, which is 41 meV per atom lower, and which the energy above the hull doesn't count."]}, "run_times": {"this_property": ["r²SCAN single point with electric field gradients (7 atoms, 3,960 k-points): 40 s on 16 vCPUs (Intel Xeon).", "r²SCAN single point with electric field gradients on a coarser k-mesh as a check (7 atoms, 1,800 k-points): 62 s on 4 vCPUs (Intel Xeon).", "r²SCAN single point (7 atoms, 960 k-points): 16 s on 16 vCPUs (AMD EPYC).", "Together these used 19 vCPU-minutes."]}}